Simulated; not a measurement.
{"formula": "CsKGeSe2S", "space_group": "C2/m", "property": "effective masses", "method": {"name": "r²SCAN+rVV10 without spin–orbit coupling or phonons, as the bare bands' conductivity masses, averaged over each edge's carriers at 300 K", "program": "The DFT code and BoltzTraP2 26.3.1", "known_error": "In our tests against HSE06 with spin–orbit coupling, r²SCAN's mean masses were 8% off for the electrons of 12 semiconductors and 13% off for the holes of nine, which were mostly too light."}, "notes": ["A carrier's mass is the harmonic mean over directions.", "The distance to the next band is the least at one k-point, among the states within 0.1 eV of the edge.", "Coordinates of k are in the reciprocal axes of the conventional cell.", "The remaining notes are on the crystal's structure and ground state.", "The gap in r²SCAN+rVV10 is typically 20 to 30% too narrow, by our tests."], "structure": {"cell": {"a": 13.988, "b": 7.047, "c": 10.175, "beta": 128.3}, "sites": [["Cs", "4i", 0.2077, 0, 0.8279], ["K", "4i", 0.4171, 0, 0.6437], ["Ge", "4i", 0.1211, 0, 0.1871], ["Se", "4i", 0.1164, 0, 0.4081], ["Se", "4i", 0.311, 0, 0.2542], ["S", "4g", 0, 0.2389, 0]], "relaxed_in": "r²SCAN+rVV10", "starting_structure": "a calculated one from the Open Quantum Materials Database"}, "values": {"electron_mass_mₑ": 1.2, "electron_masses_by_direction_mₑ": {"at 15° from [101]": 0.85, "along b": 1.1, "at 8° from [10−1]": 2.2}, "electron_density_of_states_mass_mₑ": 1.2, "effective_density_of_conduction_states_at_300_K_per_cm3": 3.2e+19, "conduction_bottom_at": "zone-boundary point k = (1, 0, −0.5)", "distance_to_the_next_conduction_band_eV": 0.66, "hole_mass_mₑ": 2.2, "hole_masses_by_direction_mₑ": {"along b": 1.2, "at 6° from the normal to the ab plane": 2.1, "at 6° from a": 11}, "hole_density_of_states_mass_mₑ": 3.5, "effective_density_of_valence_states_at_300_K_per_cm3": 1.7e+20, "valence_top_at": "zone-boundary point k = (0, 0, 0.5)", "distance_to_the_next_valence_band_eV": 0.01}, "ground_state": {"method": "r²SCAN+rVV10", "program": "dft", "energy_above_hull_meV_per_atom": 5, "magnetic_order": "none"}, "run_times": {"this_property": ["r²SCAN+rVV10 single point with band energies, 6 runs (12 atoms, 30 k-points): from 10 s (bands at 46 k-points) to 48 s (bands at 320 k-points) on 16 vCPUs (Intel Xeon), summing to 2.9 min.", "BoltzTraP2, band interpolation and Boltzmann transport (12 atoms, 7 bands, 577 irreducible k-points): 17 s on 4 vCPUs (AMD EPYC).", "Together these used 48 vCPU-minutes."]}}